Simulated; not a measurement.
{"formula": "Ca2MnRuO6", "space_group": "C2/m", "property": "band gap", "method": {"name": "HSE06, without phonons or spin–orbit coupling", "program": "dft", "known_error": "In our tests on 44 magnetic insulators of 3d metals, HSE06 missed the measured gap, mostly an edge of absorption, by 0.7 eV on average, and was usually too wide."}, "notes": ["The least direct gap is taken within one spin.", "HSE06's band edges were sought on its k-mesh, at points where the ground state's bands lie at or near their edges, and where its own levels pointed to a narrower gap. So a place that symmetry doesn't fix is usually taken from those bands, and is only rough.", "An atomic sphere holds only a third to three quarters of a 4d or 5d ion's spin.", "Coordinates of k are in the reciprocal axes of the conventional cell.", "The remaining notes are on the crystal's structure and ground state.", "r²SCAN+U can choose the wrong magnetic order, or give one to a crystal that really has none."], "caution": "Some of these results are doubtful; see the notes after them.", "values": {"band_gap_eV": 1.06, "gap_type": "indirect", "valence_top_at": "zone-boundary point k = (1, 0, −0.5)", "conduction_bottom_at": "near k = (0.15, 0, 0.02)", "least_direct_gap_eV": 1.39, "least_direct_gap_at": "near k = (0.58, 0, 0.04)", "sizes_of_the_largest_moments_within_atomic_spheres_μB": {"Mn": 3.26, "Ru": 1.55, "O": 0.13}}, "structure": {"cell": {"a": 9.511, "b": 5.342, "c": 5.369, "beta": 123.77}, "sites": [["Ca", "4i", 0.2514, 0, 0.7698], ["Mn", "2a", 0, 0, 0], ["Ru", "2d", 0, 0.5, 0.5], ["O", "4i", 0.2639, 0, 0.3588], ["O", "8j", 0.0529, 0.2474, 0.8048]], "relaxed_in": "r²SCAN+U (U = 1.7 eV on Mn)", "starting_structure": "a calculated one from the Alexandria database"}, "ground_state": {"method": "r²SCAN+U", "program": "dft", "energy_above_hull_meV_per_atom": 24, "band_gap_eV": 0.0, "magnetic_order": "ferrimagnetic"}, "notes_on_the_results": {"notes": ["Both edges belong to the majority spin.", "HSE06 can hold up moments and open a false gap in a compound of a 4d or 5d metal that is really a metal, as many ruthenates and molybdates are.", "The structure was relaxed as a metal's, since r²SCAN+U leaves it no gap.", "The remaining notes are on the crystal's structure and ground state.", "The crystal lies 24 meV per atom above another structure of this formula, one from the Materials Project in space group P2_1/c.", "The crystal comes out as a metal with its U, which suits insulators: a U favours moments, and an order of charges or orbitals that would open a gap can be missed.", "The ground state leaves out spin–orbit coupling, which is strong on Ru, and can change or remove the moments, and with them the order and any gap."]}, "run_times": {"this_property": ["HSE06 single point with band energies, 4 runs (10 atoms, 5×5×5 k-mesh, spin-polarised): from 31 s (bands at 11 k-points) to 70 s (bands at 9 k-points) on 16 vCPUs, summing to 3.3 min."]}}